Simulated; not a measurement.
{"formula": "C20H20Br4I2N4", "space_group": "P-1", "property": "electric field gradients and quadrupole couplings", "method": {"name": "r²SCAN+rVV10", "program": "dft", "known_error": "In our tests on 74 crystals, 83 quadrupole couplings of various elements lay typically 10% from the measured ones, and within 25% four times in five, though small ones can be far off."}, "notes": ["The gradients are for atoms at rest. Vzz is the tensor's principal value of largest size. A coupling is the size of eQVzz/h, for the isotope's tabulated quadrupole moment Q (Stone, IAEA, INDC(NDS)-0833, 2021). A site's number counts its element's sites in the structure's order.", "Spin–orbit coupling is left out, which can move the gradients at and beside I. In our tests it moved some heavy elements' by next to nothing, and Bi's in Bi₂Se₃ by over half.", "Our tests had no ²H, and no ¹⁴N in a molecule. Where water or a CH₃, NH₃ or NH₄ group turns, a measured coupling is an average, and can be far smaller.", "The remaining notes are on the crystal's structure and ground state.", "In a crystal of molecules, the gap in r²SCAN+rVV10 was typically 35 to 45% narrower than by G₀W₀ in our tests."], "caution": "Some of these results are doubtful; see the notes after them.", "values": {"sites": {"C1": {"Vzz_1e21_V_per_m2": -2.29, "asymmetry": 0.95}, "C2": {"Vzz_1e21_V_per_m2": 3.06, "asymmetry": 0.12}, "C3": {"Vzz_1e21_V_per_m2": -2.77, "asymmetry": 0.96}, "C4": {"Vzz_1e21_V_per_m2": 1.42, "asymmetry": 0.76}, "C5": {"Vzz_1e21_V_per_m2": 3.01, "asymmetry": 0.08}, "C6": {"Vzz_1e21_V_per_m2": 1.67, "asymmetry": 0.44}, "C7": {"Vzz_1e21_V_per_m2": 2.37, "asymmetry": 0.99}, "C8": {"Vzz_1e21_V_per_m2": 1.7, "asymmetry": 0.43}, "C9": {"Vzz_1e21_V_per_m2": 2.9, "asymmetry": 0.66}, "C10": {"Vzz_1e21_V_per_m2": 2.88, "asymmetry": 0.66}, "H1": {"Vzz_1e21_V_per_m2": 2.68, "asymmetry": 0.06, "isotope": "2H", "quadrupole_coupling_size_MHz": 0.185, "highest_NQR_line_MHz": 0.141}, "H2": {"Vzz_1e21_V_per_m2": 2.71, "asymmetry": 0.06, "isotope": "2H", "quadrupole_coupling_size_MHz": 0.187, "highest_NQR_line_MHz": 0.143}, "H3": {"Vzz_1e21_V_per_m2": 2.94, "asymmetry": 0.1, "isotope": "2H", "quadrupole_coupling_size_MHz": 0.203, "highest_NQR_line_MHz": 0.157}, "H4": {"Vzz_1e21_V_per_m2": 2.71, "asymmetry": 0.06, "isotope": "2H", "quadrupole_coupling_size_MHz": 0.187, "highest_NQR_line_MHz": 0.143}, "H5": {"Vzz_1e21_V_per_m2": 2.78, "asymmetry": 0.09, "isotope": "2H", "quadrupole_coupling_size_MHz": 0.192, "highest_NQR_line_MHz": 0.148}, "H6": {"Vzz_1e21_V_per_m2": 2.69, "asymmetry": 0.06, "isotope": "2H", "quadrupole_coupling_size_MHz": 0.186, "highest_NQR_line_MHz": 0.142}, "H7": {"Vzz_1e21_V_per_m2": 2.89, "asymmetry": 0.09, "isotope": "2H", "quadrupole_coupling_size_MHz": 0.2, "highest_NQR_line_MHz": 0.155}, "H8": {"Vzz_1e21_V_per_m2": 2.79, "asymmetry": 0.09, "isotope": "2H", "quadrupole_coupling_size_MHz": 0.192, "highest_NQR_line_MHz": 0.149}, "H9": {"Vzz_1e21_V_per_m2": 2.79, "asymmetry": 0.07, "isotope": "2H", "quadrupole_coupling_size_MHz": 0.193, "highest_NQR_line_MHz": 0.148}, "H10": {"Vzz_1e21_V_per_m2": 2.79, "asymmetry": 0.07, "isotope": "2H", "quadrupole_coupling_size_MHz": 0.193, "highest_NQR_line_MHz": 0.148}, "N1": {"Vzz_1e21_V_per_m2": -10.2, "asymmetry": 0.04, "isotope": "14N", "quadrupole_coupling_size_MHz": 5.05, "highest_NQR_line_MHz": 3.84}, "N2": {"Vzz_1e21_V_per_m2": -6.28, "asymmetry": 0.12, "isotope": "14N", "quadrupole_coupling_size_MHz": 3.1, "highest_NQR_line_MHz": 2.42}, "I": {"Vzz_1e21_V_per_m2": 134, "asymmetry": 0.15, "isotope": "127I", "quadrupole_coupling_size_MHz": 2223, "highest_NQR_line_MHz": 664}, "Br1": {"Vzz_1e21_V_per_m2": 79.8, "asymmetry": 0.23, "Vzz_axis": "towards a neighbouring C", "isotope": "79Br", "quadrupole_coupling_size_MHz": 596, "highest_NQR_line_MHz": 300}, "Br2": {"Vzz_1e21_V_per_m2": 79.1, "asymmetry": 0.19, "Vzz_axis": "towards a neighbouring C", "isotope": "79Br", "quadrupole_coupling_size_MHz": 590, "highest_NQR_line_MHz": 297}}}, "structure": {"cell": {"a": 8.21, "b": 9.26, "c": 9.657, "alpha": 101.79, "beta": 108.66, "gamma": 113.31}, "sites": [["C", "2i", 0.0662, 0.3844, 0.0119], ["C", "2i", 0.0578, 0.882, 0.6989], ["C", "2i", 0.1258, 0.376, 0.5366], ["C", "2i", 0.1374, 0.6776, 0.0694], ["C", "2i", 0.127, 0.8752, 0.4634], ["C", "2i", 0.1602, 0.4738, 0.6867], ["C", "2i", 0.2014, 0.5593, 0.0801], ["C", "2i", 0.2428, 0.4624, 0.4689], ["C", "2i", 0.3008, 0.6439, 0.7568], ["C", "2i", 0.3785, 0.6333, 0.5494], ["H", "2i", 0.0672, 0.107, 0.2932], ["H", "2i", 0.0308, 0.854, 0.3439], ["H", "2i", 0.0764, 0.4187, 0.7467], ["H", "2i", 0.0984, 0.818, 0.7762], ["H", "2i", 0.1835, 0.009, 0.7432], ["H", "2i", 0.2299, 0.8301, 0.456], ["H", "2i", 0.2294, 0.3974, 0.3557], ["H", "2i", 0.2129, 1.0114, 0.5326], ["H", "2i", 0.3297, 0.7205, 0.8725], ["H", "2i", 0.469, 0.7009, 0.4982], ["N", "2i", 0.011, 0.7915, 0.5377], ["N", "2i", 0.4083, 0.7254, 0.6906], ["I", "2i", 0.3448, 0.9468, 0.1756], ["Br", "2i", 0.1619, 0.2299, 0.0298], ["Br", "2i", 0.4754, 0.6331, 0.1846]], "relaxed_in": "r²SCAN+rVV10", "starting_structure": "a measured one from the Crystallography Open Database"}, "ground_state": {"method": "r²SCAN+rVV10", "program": "dft", "energy_above_hull_meV_per_atom": 332, "magnetic_order": "none"}, "notes_on_the_results": {"notes": ["By Löwdin's projections, Br1's p orbital along the axis of Vzz holds 1.17 electrons, and the two across it 1.93 each on average; Br2's p orbital along the axis of Vzz holds 1.18 electrons, and the two across it 1.93 each on average. These counts move charge from anions to cations, so they compare only between sites with like neighbours, and to about 0.03 electron. In our tests such counts followed large changes of a gradient, but not always those of about 10%.", "Where the asymmetry is near 1, Vzz's sign and axis say little."]}, "run_times": {"this_property": ["r²SCAN+rVV10 single point with electric field gradients (50 atoms, 80 k-points): 27 s on 16 vCPUs (AMD EPYC).", "r²SCAN+rVV10 single point (50 atoms, 80 k-points): 40 s on 16 vCPUs (AMD EPYC).", "Together these used 18 vCPU-minutes."]}}